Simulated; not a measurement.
{"formula": "CsRbTl2Br8", "space_group": "I-4", "property": "band gap", "method": {"name": "HSE06, without phonons or spin–orbit coupling, but for the values that name the coupling", "program": "dft", "known_error": "In our tests on 150 semiconductors to which it gave 1 to 4 eV, HSE06 missed the measured gap by 0.3 eV on average, and was up to about 1 eV too narrow in ionic ones."}, "notes": ["The change that spin–orbit coupling makes to the gap is from HSE06 made self-consistent with it.", "In our tests on 16 gaps under 4 eV, HSE06 with the coupling was 0.2 eV narrower than measured on average, and it can be 1 eV narrower in an ionic crystal."], "structure": {"cell": {"a": 7.505, "c": 16.56}, "sites": [["Cs", "2a", 0, 0, 0], ["Rb", "2c", 0, 0.5, 0.25], ["Tl", "2b", 0, 0, 0.5], ["Tl", "2d", 0, 0.5, 0.75], ["Br", "8g", 0.1566, 0.238, 0.4107], ["Br", "8g", 0.1687, 0.7368, 0.8352]], "relaxed_in": "r²SCAN+rVV10", "starting_structure": "a calculated one from the Alexandria database"}, "values": {"band_gap_eV": 2.98, "gap_type": "direct", "valence_top_at": "Γ", "conduction_bottom_at": "Γ", "least_direct_gap_eV": 2.98, "band_gap_with_spin_orbit_eV": 2.86, "least_direct_gap_with_spin_orbit_eV": 2.86}, "ground_state": {"method": "r²SCAN+rVV10", "program": "dft", "energy_above_hull_meV_per_atom": 23, "band_gap_eV": 2.22, "band_gap_with_spin_orbit_eV": 2.13, "magnetic_order": "none"}, "run_times": {"this_property": ["HSE06 single point with band energies (12 atoms, 3×3×3 k-mesh, bands at 5 k-points): 15 s on 16 vCPUs (AMD EPYC).", "HSE06 single point (12 atoms, 9 k-points): 5 s on 16 vCPUs (AMD EPYC).", "HSE06+SOC single point (12 atoms, 9 k-points): 39 s on 16 vCPUs (Intel Xeon).", "Together these used 16 vCPU-minutes."]}}